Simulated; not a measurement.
{"subject": "Diffusion of one Sn adatom at a close-packed step of Fe(110)", "series": ["Adatoms at a close-packed step of Fe(110), in which the adatom changes", "Sn adatoms at a close-packed step of metals' bcc (110) faces, in which the substrate's metal changes"], "substrate": "The cell has Fe₈₀ and one adatom, in 9.91 × 10.70 Å at 90°, and is 24.0 Å high. It was cut from the bcc crystal (a = 2.861 Å in RPBE), with close-packed rows along x, and its lowest 40 atoms are held. The slab is the vicinal (5 4 1) face, whose straight steps have no kinks and lie only four or five rows apart. In RPBE the slab's moments of over 0.3 μB are all parallel. The clean slab was relaxed in each semilocal method, also from one random shake, which found nothing lower by over 0.02 eV. No other reconstruction was tried, whatever the real face does.", "method": {"RPBE": "Plane-wave PAW in the DFT code, with a cutoff of 420 eV (the middle of a smooth one), 3 × 3 k-points centred on Γ, Gaussian smearing of 0.15 eV extrapolated to zero, and a dipole correction. Spin is collinear, with a free moment. Each site and saddle is converged to 0.03 eV/Å on DFT's own forces, and each saddle's DFT curvature along its path is negative or nearly zero, unless a doubt says otherwise. Forces had an SCF tolerance of 1e-6 eV an atom, which is looser than the default. Each energy had the default, and the program's search for lower electronic states. In a magnetic slab that search keeps the order of the slab's moments.", "r²SCAN+rVV10": "Converged in the same way at its own lattice constant (-0.2%), with a cutoff of 510 eV. Its points began at RPBE's, and it had no search of its own for other sites or paths.", "search": "The learned potential PET-OMat-S v1.0.0, corrected to this case's 33 RPBE points, proposed the structures. From 20 unlike places it found 4 sites and traced 5 paths between sites, and 2 exchanges with one surface atom, of which DFT followed the lowest if it came within about 0.6 eV of the hops. Every energy here is DFT's, but which sites a saddle joins, and the stability of each point in other directions, rest on that corrected potential.", "left_out": "The energies have no zero-point or thermal part, and no spin–orbit coupling. The cell is neutral, and the surface has no defects but those named."}, "known_errors": ["Against 5 measured barriers along steps, r²SCAN+rVV10's median error is 35% (0.27 eV), and against 10 measured Ehrlich–Schwoebel barriers it is 0.15 eV (120% of their mean size), with 0.68 eV the worst. PBEsol's are 39% and 136%, and RPBE's 30% and 98%. Always guessing the median measured value would err by 18% and 0.05 eV (44%), so both miss our marks. It was noticed afterwards that one measured descent probably counts from a trap at the step's brink. Counted so, r²SCAN+rVV10's median error falls to 0.10 eV (85%), which still misses. Real steps have kinks, at which descent can be easier. On flat faces, mostly of metals, r²SCAN+rVV10's barriers have a median error of 26% against 87 measurements, which misses our mark of 20%.", "Against 26 measured adsorption energies of metal atoms, nearly all on metals, r²SCAN+rVV10's median error is 26% (0.53 eV; always guessing the measured median gives 15%), and it binds too strongly in 21. That misses our mark of 10%.", "A harder search from other starts, begun on another potential, was made for 7 random cases of this sort (1 slower one had not ended, and may do worse). It changed none of 27 barriers by over 0.03 eV, and 1 more had a value in only one of the searches. Rearranged structures are only met by chance, and it met one over 0.1 eV below the usual search's lowest in none of those cases.", "In 4 random cases at steps, one more layer with a finer k-mesh and more vacuum changed barriers by a mean of 0.02 eV (4% of their mean size) and at most 0.05 eV, and adsorption energies by a mean of 0.01 eV (1% or less of their mean size) and at most 0.01 eV. It changed one case's Ehrlich–Schwoebel barriers by more, from +0.09 to -0.06 eV by a hop, and from -0.07 to -0.16 by exchange. Wider terraces weren't tried. "], "meanings": "An adsorption energy is from the clean slab and the free atom, and is negative where the atom binds. The terrace's hop runs along the step, between the first and second rows behind the edge's own. A barrier for descending counts from the lowest site at the brink, or from the terrace's if the brink has none. An Ehrlich–Schwoebel barrier is the descent's saddle less that of the terrace's hop. In an exchange the adatom takes the place of an atom of the edge, and pushes it out to the step's foot. Exchange on the terrace and along the foot isn't covered, though on some (100) faces it is the terrace's easier move.", "energies_eV": {"barrier for hopping on the terrace": {"RPBE": 0.131, "r²SCAN+rVV10": 0.189}, "barrier for hopping along the step's foot": {"RPBE": 0.16, "r²SCAN+rVV10": 0.203}, "barrier for descending by a hop": {"RPBE": 0.611, "r²SCAN+rVV10": 0.711}, "Ehrlich–Schwoebel barrier, by a hop": {"RPBE": 0.611, "r²SCAN+rVV10": 0.75}, "barrier for descending by exchange": {"RPBE": 0.322, "r²SCAN+rVV10": 0.282}, "Ehrlich–Schwoebel barrier, by exchange": {"RPBE": 0.321, "r²SCAN+rVV10": 0.321}, "energy at the step's foot, from the terrace": {"RPBE": -0.504, "r²SCAN+rVV10": -0.574}, "adsorption energy at the step's foot": {"RPBE": -4.204, "r²SCAN+rVV10": -4.996}}, "rates_per_second": {"about": "At 25, 100, 250 and 400 °C, for crossing one copy of that saddle from the site that its barrier counts from, by transition-state theory with no tunnelling or recrossing. Every method takes RPBE's prefactors, which treat the adatom alone, on a held slab, as a quantum harmonic oscillator. The prefactors haven't been checked against measurements, and an error of 0.1 eV in a barrier changes a rate 49-fold at 25 °C and 5.6-fold at 400 °C.", "hopping on the terrace": {"prefactor": "1.3e12, 1.3e12, 1.3e12, 1.3e12 (from vibrations of 1.1, 1.9 and 3.8 THz at the site, and 1.6 and 3.9 THz across the saddle)", "RPBE": "8.2e9, 2.3e10, 7.3e10, 1.4e11", "r²SCAN+rVV10": "8.6e8, 3.8e9, 2.0e10, 5.2e10"}, "hopping along the step's foot": {"prefactor": "1.5e12, 1.5e12, 1.5e12, 1.5e12 (from vibrations of 1.5, 3.1 and 3.5 THz at the site, and 3.0 and 3.6 THz across the saddle)", "note": "The barrier is under 3 kT from 400 °C in RPBE. The motion is then no longer by separate hops, and the rate is only a scale.", "RPBE": "3.0e9, 1.1e10, 4.4e10, 9.6e10", "r²SCAN+rVV10": "5.6e8, 2.8e9, 1.7e10, 4.6e10"}, "descending by a hop": {"prefactor": "1.4e12, 1.4e12, 1.4e12, 1.4e12 (from vibrations of 1.1, 1.9 and 3.9 THz at the site, and 1.5 and 4.1 THz across the saddle)", "RPBE": "6.4e1, 7.6e3, 1.8e6, 3.6e7", "r²SCAN+rVV10": "1.3e0, 3.4e2, 1.9e5, 6.4e6"}, "descending by exchange": {"prefactor": "1.3e12, 1.3e12, 1.3e12, 1.3e12 (assumed to be that for hopping on the terrace, so these rates may be tenfold off or more)", "RPBE": "4.8e6, 6.0e7, 1.1e9, 5.2e9", "r²SCAN+rVV10": "2.3e7, 2.1e8, 2.6e9, 1.0e10"}}, "sites_and_saddles_in_RPBE": {"terrace site": {"nearest_neighbours_A": "1 Fe at 2.61, 1 Fe at 2.64, 1 Fe at 2.87, 1 Fe at 2.91", "distance_beyond_the_edge's_row_A": -3.55, "height_over_the_edge's_row_A": 2.17, "most_displaced_atom_of_the_slab": "Fe, by 0.09 Å", "adatom's_Bader_charge_e": 0.12, "adatom's_Hirshfeld_moment_muB_along_the_top_layer's": -0.27, "change_in_the_work_function_eV": -0.05, "atoms_around_the_adatom_A": "Sn 0.00 0.00 0.00; Fe 0.87 0.74 -2.35; Fe -0.83 -1.66 -1.87; Fe -1.61 0.67 -2.27; Fe 1.64 -1.58 -1.82; Fe 0.01 3.02 -2.65; Fe 3.31 0.70 -2.26; Fe -3.29 -1.61 -1.83; Fe 0.00 -0.81 -4.07; Fe 0.12 -3.91 -1.47"}, "saddle on the terrace": {"energy_over_the_terrace_site_eV": 0.131, "nearest_neighbours_A": "1 Fe at 2.58, 1 Fe at 2.62", "distance_beyond_the_edge's_row_A": -3.57, "height_over_the_edge's_row_A": 2.25, "most_displaced_atom_of_the_slab": "Fe, by 0.10 Å", "adatom's_Bader_charge_e": 0.14, "adatom's_Hirshfeld_moment_muB_along_the_top_layer's": -0.29, "change_in_the_work_function_eV": -0.07, "adatom's_rough_share_of_the_motion_along_the_path": 0.97, "atoms_around_the_adatom_A": "Sn 0.00 0.00 0.00; Fe -0.43 0.68 -2.46; Fe 0.45 -1.68 -1.97; Fe 2.02 0.65 -2.29; Fe -2.01 -1.61 -1.85; Fe -2.88 0.67 -2.35; Fe 2.90 -1.65 -1.90"}, "site at the brink": {"energy_over_the_terrace_site_eV": 0.13, "nearest_neighbours_A": "1 Fe at 2.59, 1 Fe at 2.68, 1 Fe at 2.80, 1 Fe at 3.00", "distance_beyond_the_edge's_row_A": -1.29, "height_over_the_edge's_row_A": 2.17, "most_displaced_atom_of_the_slab": "Fe, by 0.11 Å", "adatom's_Bader_charge_e": 0.1, "adatom's_Hirshfeld_moment_muB_along_the_top_layer's": -0.23, "change_in_the_work_function_eV": 0.04, "atoms_around_the_adatom_A": "Sn 0.00 0.00 0.00; Fe 0.90 0.66 -2.34; Fe -0.70 -1.77 -1.89; Fe -1.59 0.58 -2.24; Fe 1.72 -1.59 -1.87; Fe 0.02 2.93 -2.68; Fe -3.18 -1.65 -1.88; Fe 3.35 0.62 -2.23; Fe 0.02 -0.90 -4.06"}, "saddle of the descent by a hop": {"energy_over_the_terrace_site_eV": 0.741, "nearest_neighbours_A": "1 Fe at 2.54, 1 Fe at 2.61", "distance_beyond_the_edge's_row_A": 1.01, "height_over_the_edge's_row_A": 1.94, "most_displaced_atom_of_the_slab": "Fe, by 0.11 Å", "adatom's_Bader_charge_e": 0.16, "adatom's_Hirshfeld_moment_muB_along_the_top_layer's": -0.47, "change_in_the_work_function_eV": 0.05, "adatom's_rough_share_of_the_motion_along_the_path": 0.98, "atoms_around_the_adatom_A": "Sn 0.00 0.00 0.00; Fe -1.10 0.67 -2.19; Fe 1.36 0.65 -2.13; Fe 0.44 2.92 -2.45; Fe 0.35 -0.91 -3.76; Fe -3.55 0.61 -2.06"}, "saddle of the descent by exchange": {"energy_over_the_terrace_site_eV": 0.452, "nearest_neighbours_A": "1 Fe at 2.65, 1 Fe at 2.66, 1 Fe at 2.67, 1 Fe at 2.95", "distance_beyond_the_edge's_row_A": -0.93, "height_over_the_edge's_row_A": 1.89, "most_displaced_atom_of_the_slab": "Fe, by 0.89 Å", "adatom's_Bader_charge_e": 0.01, "adatom's_Hirshfeld_moment_muB_along_the_top_layer's": -0.18, "change_in_the_work_function_eV": 0.02, "adatom's_rough_share_of_the_motion_along_the_path": 0.21, "atoms_around_the_adatom_A": "Sn 0.00 0.00 0.00; Fe -0.23 -2.14 -1.55; Fe 1.26 1.07 -2.08; Fe -1.25 1.03 -2.12; Fe 2.12 -1.21 -1.65; Fe -2.60 -1.17 -1.65; Fe 0.38 -0.52 -3.79; Fe 0.38 3.34 -2.48"}, "site at the step's foot": {"energy_over_the_terrace_site_eV": -0.504, "nearest_neighbours_A": "1 Fe at 2.64, 1 Fe at 2.69, 1 Fe at 2.73, 1 Fe at 2.91, 1 Fe at 2.98, 1 Fe at 3.01", "distance_beyond_the_edge's_row_A": 2.47, "height_over_the_edge's_row_A": 0.27, "most_displaced_atom_of_the_slab": "Fe, by 0.12 Å", "adatom's_Bader_charge_e": 0.04, "adatom's_Hirshfeld_moment_muB_along_the_top_layer's": -0.15, "change_in_the_work_function_eV": 0.06, "atoms_around_the_adatom_A": "Sn 0.00 0.00 0.00; Fe -0.83 -1.49 -2.01; Fe -0.70 2.49 -0.71; Fe 0.82 0.86 -2.46; Fe 1.64 -1.42 -1.94; Fe 1.74 2.31 -0.72; Fe -1.69 0.84 -2.35; Fe -3.17 2.37 -0.72; Fe 0.02 -3.74 -1.53; Fe -3.29 -1.42 -1.94; Fe 3.27 0.84 -2.42"}, "saddle along the step's foot": {"energy_over_the_terrace_site_eV": -0.345, "nearest_neighbours_A": "1 Fe at 2.61, 1 Fe at 2.69, 1 Fe at 2.71, 1 Fe at 3.09, 1 Fe at 3.12", "distance_beyond_the_edge's_row_A": 2.51, "height_over_the_edge's_row_A": 0.34, "most_displaced_atom_of_the_slab": "Fe, by 0.11 Å", "adatom's_Bader_charge_e": 0.08, "adatom's_Hirshfeld_moment_muB_along_the_top_layer's": -0.15, "change_in_the_work_function_eV": 0.04, "adatom's_rough_share_of_the_motion_along_the_path": 0.96, "atoms_around_the_adatom_A": "Sn 0.00 0.00 0.00; Fe 0.49 -1.46 -2.11; Fe 0.60 2.49 -0.81; Fe -0.41 0.88 -2.53; Fe -1.83 2.36 -0.77; Fe -1.97 -1.39 -1.98; Fe 2.06 0.86 -2.44; Fe 2.95 -1.42 -2.00; Fe -2.87 0.87 -2.48; Fe 3.07 2.40 -0.77"}}, "clean_surface": {"work_function_eV": {"RPBE": 4.31, "r²SCAN+rVV10": 4.61}, "largest_Hirshfeld_moment_of_an_atom_muB": {"RPBE": 3.01, "r²SCAN+rVV10": 3.13}}, "free_atom": {"moment_muB": {"RPBE": 2.0, "r²SCAN+rVV10": 2.0}}, "run_times": ["r²SCAN+rVV10 relaxation of a bulk metal in the DFT code (1 atoms): 10 s on 8 vCPUs (AMD EPYC).", "r²SCAN+rVV10 relaxation of a clean slab (80 atoms): 50 s on one H100.", "RPBE relaxation of a bulk metal in the DFT code (1 atoms): 7 s on 8 vCPUs (AMD EPYC).", "RPBE relaxation of a clean slab, 2 runs (80 atoms): 13 to 34 s each on one H100.", "search for sites and paths on the learned potential PET-OMat-S v1.0.0 (81 atoms): 141 s on 8 vCPUs (Intel Xeon).", "RPBE single points that steer the search in the DFT code, 6 runs (81 atoms): 9 to 20 s each on one H100.", "search for sites and paths on the learned potential PET-OMat-S v1.0.0, corrected to the DFT points so far, 3 runs (81 atoms): 262 to 455 s each on 8 vCPUs (AMD EPYC, Intel Xeon).", "RPBE points that settle a minimum, and its search for lower states, in the DFT code, 3 runs (81 atoms): 26 to 44 s each on one H100.", "RPBE points that settle a saddle, and its search for lower states, in the DFT code, 4 runs (81 atoms): 37 to 63 s each on one H100.", "RPBE single point of a clean slab, with the search for lower states, in the DFT code (80 atoms): 22 s on one H100.", "RPBE states of a free atom in the DFT code (1 atoms): 39 s on 8 vCPUs (AMD EPYC).", "RPBE single points for the adatom's vibrations in the DFT code, 6 runs (81 atoms): 29 to 45 s each on one H100.", "r²SCAN+rVV10 single point of a clean slab, with the search for lower states, in the DFT code (80 atoms): 30 s on one H100.", "r²SCAN+rVV10 states of a free atom in the DFT code (1 atoms): 259 s on 8 vCPUs (AMD EPYC).", "r²SCAN+rVV10 points that settle a minimum, and its search for lower states, in the DFT code, 3 runs (81 atoms): 40 to 68 s each on one H100.", "r²SCAN+rVV10 points that settle a saddle, and its search for lower states, in the DFT code, 4 runs (81 atoms): 48 to 78 s each on one H100."]}